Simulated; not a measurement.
{"formula": "MnF4", "space_group": "C2/c", "property": "effective masses", "method": {"name": "r²SCAN+U+rVV10 without spin–orbit coupling or phonons, as the bare bands' conductivity masses, averaged over each edge's carriers at 300 K", "program": "The DFT code and BoltzTraP2 26.3.1"}, "notes": ["A carrier's mass is the harmonic mean over directions.", "The distance to the next band is the least at one k-point, among the states within 0.1 eV of the edge.", "The moments are held in their order, which a real crystal may have lost at 300 K. Another order, even of nearly the same energy, can halve or double a heavy mass.", "Values are capped at 50 mₑ. A heavier mass is only rough, and the interpolation's noise can make it far too light.", "These masses can depend strongly on the U, and with the same U two codes differed by a quarter in one of our tests. Real carriers in such a crystal may hop as small polarons, which are left out.", "Coordinates of k are in the reciprocal axes of the conventional cell.", "The remaining notes are on the crystal's structure and ground state.", "In our tests on five chlorides and bromides, the gap in r²SCAN with a U was up to 1.5 eV too narrow. We have tested no fluoride, whose gap may be several eV too narrow.", "r²SCAN+U+rVV10 can choose the wrong magnetic order, or give one to a crystal that really has none."], "caution": "Some of these results are doubtful; see the notes after them.", "structure": {"cell": {"a": 14.159, "b": 9.477, "c": 6.969, "beta": 102.03}, "sites": [["Mn", "8f", 0.0019, 0.2564, 0.4975], ["Mn", "8f", 0.1889, 0.0019, 0.617], ["F", "4e", 0, 0.1775, 0.25], ["F", "4e", 0, 0.6804, 0.25], ["F", "8f", 0.0627, 0.3991, 0.1043], ["F", "8f", 0.0653, 0.0882, 0.6081], ["F", "8f", 0.1118, 0.3318, 0.5035], ["F", "8f", 0.1155, 0.1573, 0.0051], ["F", "8f", 0.1818, 0.0704, 0.3631], ["F", "8f", 0.2072, 0.4119, 0.8832], ["F", "8f", 0.2444, 0.1522, 0.7167]], "relaxed_in": "r²SCAN+U+rVV10 (U = 1.7 eV on Mn)", "starting_structure": "a guess, made by putting other elements into another crystal's structure, and relaxing or resizing it with learned potentials"}, "values": {"electron_mass_mₑ": 2.3, "electron_masses_by_direction_mₑ": {"along c": 0.77, "normal to the bc plane": "over 50", "along b": "over 50"}, "electron_density_of_states_mass_mₑ": 7.8, "effective_density_of_conduction_states_at_300_K_per_cm3": 5.5e+20, "conduction_bottom_at": "Γ", "distance_to_the_next_conduction_band_of_its_spin_eV": 0.35, "hole_mass_mₑ": 17, "hole_masses_by_direction_mₑ": {"at 16° from the normal to the bc plane": 8.7, "along b": 18, "at 16° from c": "over 50"}, "hole_density_of_states_mass_mₑ": 17, "effective_density_of_valence_states_at_300_K_per_cm3": 1.8e+21, "valence_top_at": "zone-boundary point k = (0.5, 0.5, −0.5)", "distance_to_the_next_valence_band_of_its_spin_eV": 0.0}, "ground_state": {"method": "r²SCAN+U+rVV10", "program": "dft", "energy_above_hull_meV_per_atom": 12, "magnetic_order": "antiferromagnetic"}, "notes_on_the_results": {"notes": ["The conduction band comes within 0.02 eV of its bottom at a point near k = (0, 0.34, 0) too.", "Electrons, whose edge lies at Γ: 0.77 mₑ along c, 1800 normal to the bc plane and 3400 along b, with a harmonic mean of 2.31. Their band comes within 0.02 eV of that edge at a point near k = (0, 0.34, 0), where the gap counts as direct. Their density-of-states mass, with all bands and valleys, is 7.83 mₑ. At the edge's own wavevector, the next band of its spin lies 0.37 eV higher. Among the states within 0.1 eV of the edge, that vertical distance falls to about 0.35 eV.", "The valence band comes within 0.02 eV of its top at a point near k = (0, 0.34, 0) too.", "Holes, whose edge lies at the zone-boundary point k = (0.5, 0.5, −0.5): 8.72 mₑ at 16° from the normal to the bc plane, 17.7 along b and 150 at 16° from c, with a harmonic mean of 16.8. Their band comes within 0.02 eV of that edge at a point near k = (0, 0.34, 0), where the gap counts as direct. Their density-of-states mass, with all bands and valleys, is 17.3 mₑ. At the edge's own wavevector, the next band of its spin lies 0.11 eV lower. Among the states within 0.1 eV of the edge, that vertical distance falls to zero.", "The gap of these bands, 1.98 eV, is well under HSE06's, 3.55, but HSE06 can overstate the gaps of such compounds, so either may be the nearer.", "The remaining notes are on the crystal's structure and ground state.", "The crystal lies 12 meV per atom above another structure of this formula, one from the Materials Project in space group I4_1/a."], "on_the_method": {"known_error": "We have no test on magnets or on bands as narrow as its holes', whose masses depend strongly on the functional and the U, and whose real carriers often hop as small polarons."}}, "run_times": {"this_property": ["r²SCAN+U+rVV10 single point with band energies, 9 runs (40 atoms, 96 k-points, spin-polarised): from 2.6 min (bands at 37 k-points) to 8.3 min (bands at 160 k-points) on 16 vCPUs (Intel Xeon), summing to 45 min.", "BoltzTraP2, band interpolation and Boltzmann transport (40 atoms, 26 bands, 523 irreducible k-points): 15 s on 4 vCPUs (Intel Xeon).", "Together these used 12 vCPU-hours."]}}